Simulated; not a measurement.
{"formula": "BaB2H6", "space_group": "R3m", "property": "electric field gradients and quadrupole couplings", "method": {"name": "r²SCAN+rVV10", "program": "dft", "known_error": "In our tests on 74 crystals, 83 quadrupole couplings of various elements lay typically 10% from the measured ones, and within 25% four times in five, though small ones can be far off."}, "notes": ["The gradients are for atoms at rest. Vzz is the tensor's principal value of largest size. A coupling is the size of eQVzz/h, for the isotope's tabulated quadrupole moment Q (Stone, IAEA, INDC(NDS)-0833, 2021). A site's number counts its element's sites in the structure's order.", "Our tests had no ²H.", "The remaining notes are on the crystal's structure and ground state.", "The gap in r²SCAN+rVV10 is typically 20 to 30% too narrow, by our tests."], "structure": {"cell": {"a": 4.87, "c": 14.55}, "sites": [["Ba", "3a", 0, 0, 0], ["B", "3a", 0, 0, 0.2649], ["B", "3a", 0, 0, 0.3888], ["H", "9b", 0.1348, 0.8652, 0.2323], ["H", "9b", 0.1343, 0.8657, 0.4227]], "relaxed_in": "r²SCAN+rVV10", "starting_structure": "a calculated one from the Alexandria database"}, "values": {"sites": {"Ba": {"Vzz_1e21_V_per_m2": 8.3, "asymmetry": 0.0, "isotope": "137Ba", "quadrupole_coupling_size_MHz": 47.4, "highest_NQR_line_MHz": 23.7}, "B1": {"Vzz_1e21_V_per_m2": -0.46, "asymmetry": 0.0, "Vzz_axis": "along c", "isotope": "11B", "quadrupole_coupling_size_MHz": 0.455, "highest_NQR_line_MHz": 0.227}, "B2": {"Vzz_1e21_V_per_m2": -0.64, "asymmetry": 0.0, "Vzz_axis": "along c", "isotope": "11B", "quadrupole_coupling_size_MHz": 0.625, "highest_NQR_line_MHz": 0.312}, "H1": {"Vzz_1e21_V_per_m2": 1.66, "asymmetry": 0.08, "isotope": "2H", "quadrupole_coupling_size_MHz": 0.115, "highest_NQR_line_MHz": 0.089}, "H2": {"Vzz_1e21_V_per_m2": 1.66, "asymmetry": 0.12, "isotope": "2H", "quadrupole_coupling_size_MHz": 0.115, "highest_NQR_line_MHz": 0.09}}}, "ground_state": {"method": "r²SCAN+rVV10", "program": "dft", "energy_above_hull_meV_per_atom": 40, "magnetic_order": "none"}, "notes_on_the_results": {"notes": ["By Löwdin's projections, B1's p orbital along the axis of Vzz holds 0.94 electrons, and the two across it 0.93 each on average; B2's p orbital along the axis of Vzz holds 0.93 electrons, and the two across it 0.91 each on average. These counts move charge from anions to cations, so they compare only between sites with like neighbours, and to about 0.03 electron. In our tests an imbalance of under 0.2 electron followed the gradient poorly."]}, "run_times": {"this_property": ["r²SCAN+rVV10 single point with electric field gradients (9 atoms, 432 k-points): 19 s on 4 vCPUs (Intel Xeon).", "r²SCAN+rVV10 single point (9 atoms, 432 k-points): 10 s on 4 vCPUs (Intel Xeon).", "Together these used 1.9 vCPU-minutes."]}}